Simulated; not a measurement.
{"formula": "Sc4MgRh5", "space_group": "P4/mmm", "property": "plasma frequency and Fermi velocity", "method": {"name": "r²SCAN", "program": "The DFT code and BoltzTraP2 26.3.1", "known_error": "In our tests on 28 metals, its plasma frequencies missed the measured ones by 13% in the median and were mostly too high, most of all in the magnets Fe and FeSn, at 1.7 and 2.6 times the measured."}, "notes": ["BoltzTraP2 interpolated the bands from 840 irreducible k-points. The sums over the Fermi surface are at 300 K, without spin–orbit coupling. The plasma frequency is Drude's, unscreened. All electrons are taken to have one mean free path λ, which isn't calculated. Correlations that make electrons heavier are left out."], "values": {"plasma_frequency_eV": 4.34, "rms_fermi_velocity_1e5_m_per_s": 6.66, "resistivity_times_mean_free_path_1e-16_ohm_m2": 19.1, "lowest_plasma_frequency_eV": 4.18, "highest_plasma_frequency_eV": 4.64, "resistivity_times_mean_free_path_along_best_axis_1e-16_ohm_m2": 16.7, "resistivity_times_mean_free_path_along_worst_axis_1e-16_ohm_m2": 20.7}, "structure": {"cell": {"a": 3.192, "c": 15.858}, "sites": [["Sc", "2g", 0, 0, 0.1933], ["Sc", "2g", 0, 0, 0.3978], ["Mg", "1a", 0, 0, 0], ["Rh", "1d", 0.5, 0.5, 0.5], ["Rh", "2h", 0.5, 0.5, 0.0981], ["Rh", "2h", 0.5, 0.5, 0.2982]], "relaxed_in": "r²SCAN", "starting_structure": "a calculated one from the Open Quantum Materials Database"}, "ground_state": {"method": "r²SCAN", "program": "dft", "energy_above_hull_meV_per_atom": 9, "magnetic_order": "none"}, "notes_on_the_results": {"notes": ["The plasma frequency is 4.18 eV in the ab plane and 4.64 along c, with a root mean square of 4.34. On their own k-mesh, these sums have 0.26 states per eV and atom at the Fermi level.", "The resistivity times λ is 20.7 × 10⁻¹⁶ Ω m² in the ab plane and 16.7 along c, with a harmonic mean of 19.1."]}, "run_times": {"this_property": ["r²SCAN single point with band energies (10 atoms, 288 k-points, bands at 57 k-points): 18 s on 4 vCPUs (AMD EPYC).", "r²SCAN single point with band energies, 6 runs (10 atoms, 288 k-points): from 8 s (bands at 144 k-points) to 23 s (bands at 840 k-points) on 16 vCPUs (AMD EPYC), summing to 94 s.", "BoltzTraP2, band interpolation and Boltzmann transport, 4 runs (10 atoms): from 12 s (12 bands, 144 irreducible k-points) to 20 s (11 bands, 840 irreducible k-points) on 4 vCPUs (AMD EPYC), summing to 59 s.", "Together these used 30 vCPU-minutes."]}}